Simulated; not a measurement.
{"formula": "CrNi14Si", "space_group": "P4/mmm", "property": "Bader charges", "method": {"name": "r²SCAN, with Bader's analysis of the density", "program": "our DFT code", "known_error": "In our tests on over 100 crystals, our DFT code's and VASP's mean charges of an element differed by 0.01 e in the median, and by about 0.3 e at most, in perchlorates, where our DFT code's match a calculation with all the electrons."}, "notes": ["Sites are numbered by element in the order of the structure's list, and are given only where an element's atoms differ by 0.05 e or more.", "A Bader charge is not an oxidation state: in a salt it's usually smaller, and in an alloy it also counts how the atoms share the space.", "Our own script averages the atoms' charges, and gives any maximum of the density on a bond between two like atoms of a non-metal or metalloid to those atoms.", "Electrons between the atoms, as in an electride, count as an atom's unless the density has a maximum there.", "The remaining notes are on the crystal's structure and ground state.", "r²SCAN puts the magnetic metals Cr, Fe and Co too low in energy beside many of their compounds, so one that has been made can seem unstable, most of all where that element is among its competing phases.", "r²SCAN can give a metal moments that are too large, or that the real one lacks, and can choose the wrong order."], "values": {"mean_charges_e": {"Cr": 0.85, "Ni": -0.09, "Si": 0.38}, "charges_of_unlike_sites_e": {"Ni1": 0.04, "Ni2": -0.02, "Ni3": -0.01, "Ni4": -0.19, "Ni5": -0.11}, "mean_basin_volumes_Å3": {"Cr": 9.5, "Ni": 10.7, "Si": 11.1}}, "structure": {"cell": {"a": 4.939, "c": 6.98}, "sites": [["Cr", "1a", 0, 0, 0], ["Ni", "1b", 0, 0, 0.5], ["Ni", "1d", 0.5, 0.5, 0.5], ["Ni", "2e", 0, 0.5, 0.5], ["Ni", "2f", 0, 0.5, 0], ["Ni", "8r", 0.252, 0.252, 0.2512], ["Si", "1c", 0.5, 0.5, 0]], "relaxed_in": "r²SCAN", "starting_structure": "a calculated one from the Alexandria database"}, "ground_state": {"method": "r²SCAN", "program": "our DFT code", "energy_above_hull_meV_per_atom": 32, "magnetic_order": "ferrimagnetic"}, "run_times": {"this_property": ["Our DFT code, r²SCAN single point with Bader charges (16 atoms, 1,280 k-points, spin-polarised): 2.1 min on 16 vCPUs (AMD EPYC)."]}}